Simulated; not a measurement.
{"formula": "TlGaBr3", "space_group": "P2_1/c", "property": "electric field gradients and quadrupole couplings", "method": {"name": "r²SCAN+rVV10", "program": "dft", "known_error": "In our tests on 74 crystals, 83 quadrupole couplings of various elements lay typically 10% from the measured ones, and within 25% four times in five, though small ones can be far off."}, "notes": ["The gradients are for atoms at rest. Vzz is the tensor's principal value of largest size. A coupling is the size of eQVzz/h, for the isotope's tabulated quadrupole moment Q (Stone, IAEA, INDC(NDS)-0833, 2021). A site's number counts its element's sites in the structure's order.", "Spin–orbit coupling is left out, which can move the gradients at and beside Tl. In our tests it moved some heavy elements' by next to nothing, and Bi's in Bi₂Se₃ by over half.", "We haven't compared a gradient at Tl with measurement, so the known error doesn't cover it.", "The remaining notes are on the crystal's structure and ground state.", "Without spin–orbit coupling, the gap in r²SCAN+rVV10 of a halide of Tl or Pb is typically about 10% too narrow.", "With spin–orbit coupling a gap in r²SCAN+rVV10 is usually too narrow, so it needn't be nearer the real one than the gap without."], "caution": "Some of these results are doubtful; see the notes after them.", "structure": {"cell": {"a": 7.187, "b": 8.685, "c": 12.36, "beta": 122.38}, "sites": [["Tl", "4e", 0.1925, 0.1316, 0.2472], ["Ga", "4e", 0.1341, 0.5959, 0.0612], ["Br", "4e", 0.0535, 0.1791, 0.9291], ["Br", "4e", 0.325, 0.6882, 0.9651], ["Br", "4e", 0.3932, 0.5085, 0.2732]], "relaxed_in": "r²SCAN+rVV10", "starting_structure": "a calculated one from the Alexandria database"}, "values": {"sites": {"Tl": {"Vzz_1e21_V_per_m2": -5.71, "asymmetry": 0.94}, "Ga": {"Vzz_1e21_V_per_m2": -9.11, "asymmetry": 0.24, "isotope": "69Ga", "quadrupole_coupling_size_MHz": 37.7, "highest_NQR_line_MHz": 19.0}, "Br1": {"Vzz_1e21_V_per_m2": 27.3, "asymmetry": 0.14, "Vzz_axis": "towards a neighbouring Ga", "isotope": "79Br", "quadrupole_coupling_size_MHz": 204, "highest_NQR_line_MHz": 102}, "Br2": {"Vzz_1e21_V_per_m2": 28.9, "asymmetry": 0.24, "Vzz_axis": "towards a neighbouring Ga", "isotope": "79Br", "quadrupole_coupling_size_MHz": 216, "highest_NQR_line_MHz": 109}, "Br3": {"Vzz_1e21_V_per_m2": 28.7, "asymmetry": 0.29, "Vzz_axis": "towards a neighbouring Ga", "isotope": "79Br", "quadrupole_coupling_size_MHz": 214, "highest_NQR_line_MHz": 109}}}, "ground_state": {"method": "r²SCAN+rVV10", "program": "dft", "energy_above_hull_meV_per_atom": 0, "magnetic_order": "none"}, "notes_on_the_results": {"notes": ["By Löwdin's projections, Br1's p orbital along the axis of Vzz holds 1.60 electrons, and the two across it 1.85 each on average; Br2's p orbital along the axis of Vzz holds 1.59 electrons, and the two across it 1.85 each on average; Br3's p orbital along the axis of Vzz holds 1.59 electrons, and the two across it 1.85 each on average. These counts move charge from anions to cations, so they compare only between sites with like neighbours, and to about 0.03 electron. In our tests such counts followed large changes of a gradient, but not always those of about 10%.", "Where the asymmetry is near 1, Vzz's sign and axis say little."]}, "run_times": {"this_property": ["r²SCAN+rVV10 single point with electric field gradients (20 atoms, 72 k-points): 14 s on 16 vCPUs (Intel Xeon).", "r²SCAN+rVV10 single point (20 atoms, 72 k-points): 24 s on 16 vCPUs (Intel Xeon).", "Together these used 10 vCPU-minutes."]}}